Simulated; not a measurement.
{"material": "amorphous SiO₂/largely crystalline HfO₂ with an oxide layer of 50% P and 50% Zr", "family": "dipole layers between amorphous silica and largely crystalline hafnia", "design": {"dopant": "Zr", "codopant": "P", "share": 50}, "added_cations_1e14_per_cm2": {"P": 3.63, "Zr": 3.63}, "method": "Learned potentials made this structure. NEP89 quenched the two films, and PET-MAD relaxed them, and then, with every mass set to 25 u, melted the middle of the stack at 5000 K, held it at 3200 K for 4.5 ps, cooled it to 1400 K in 9 ps and then to 100 K, and relaxed it. r²SCAN at 500 eV (PAW, Γ point, dipole correction) then relaxed it for up to 12 steps, towards 0.12 eV/Å. Atoms tagged 0 stayed where the potentials put them, and those tagged 2 moved as one body. The undoped stacks' and crystalline oxides' values were calculated beforehand in the DFT code, with the same PAW files. A threshold shift is the vacuum step of a blank, which is the same stack with a layer of HfO₂, less this stack's. In trials with P alone, no chain of bonds joined the silica to the hafnia in 3 of 16 cells. The shift of such a cell is that of two separate faces with the oxide between them, and not of a bonded gate stack.", "check_against_measurements": "This method missed its check: for six elements, differences between mean shifts were 0.32 V off, where 0.25 was allowed and predicting no change gives 0.44. That supports a large change's direction, and not its size. The other quantities are unchecked. No measured shift was compared for P. No measured shift was compared for Zr.", "limits": "There is no silicon channel, gate metal or fixed charge, and the layer was put at the interface by hand. The potentials have no explicit long-range electrostatics. PET-MAD's energies favour large dipoles more than r²SCAN's do, so it probably exaggerates differences between layers. The slab's free faces can set its gap. The melt's height is fixed by an assumed volume for each oxide, which the added thickness mostly repeats.", "note": "This is one small glass. Its step scatters from glass to glass by 0.6 to 1.2 V, depending on the layer, so only the mean of many is a prediction. A state's shares are as the DFT code divides it among the atoms, and another division would give other shares.", "zero_of_the_shifts": "The blank only adds HfO₂ to HfO₂, which should shift nothing, yet its vacuum step lies 0.26 ± 0.05 V from that of the stack with no layer, for an unknown cause. So the zero of these shifts is unsure by about that much, and those from the blank were mostly more negative than the measured ones.", "threshold_shift_of_all_cells_V": {"mean": -0.347, "standard_error": 0.082, "cells": 127, "mean_from_the_stack_with_no_layer": -0.082}, "r2SCAN": {"vacuum_step_hafnia_less_silica_eV": -0.364, "slab_gap_eV": 3.916, "highest_filled_state_shares": {"O": 0.95, "Si": 0.0, "Hf": 0.05, "Zr": 0.0, "P": 0.0}, "lowest_empty_state_shares": {"O": 0.37, "Si": 0.01, "Hf": 0.16, "Zr": 0.45, "P": 0.01}, "threshold_shift_V": -0.552, "largest_force_left_eV_per_angstrom": 0.075, "dopants": {"P": {"effective_coordination_number": 3.97, "oxygen_bond_angstrom": 1.538, "share_of_its_oxygens_on_Si": 0.19, "share_of_its_oxygens_on_Hf": 0.56}, "Zr": {"effective_coordination_number": 4.96, "oxygen_bond_angstrom": 2.076, "share_of_its_oxygens_on_Si": 0.26, "share_of_its_oxygens_on_Hf": 0.47}}, "Si_O_Si_bridges": 43, "oxygens_on_one_Si": 10, "O_O_bonds": 0}, "structure_from_the_learned_potentials": {"cell_angstrom": [10.5, 10.5, 30.0], "elements": "O O O O O O O O O O Si O O Si O Si O Si Si Si O O Si O Si Si O O O O O O O O O Si Si Si Si O O O O Si Si Si Si O O O O O O Si O Si Si Si O Si Si O O O Si O O O O O O O O O Hf O O Hf O O O O Hf Hf O Hf Hf O O O O O O O Hf Hf Hf O O O Hf O O O O Hf O O O O O Hf Hf O O O O Hf O O O Hf Hf O O Hf Hf O O O Hf O Hf O O Hf Hf O Hf O Hf O O O O O Zr O O P O O Zr O P Zr O O O O P O O O O O O P Zr O", "tags": "11111101011001100110110011000111111010000000110010101101010001010100000021221212222211112112111112211221111222121222221121212211222221111121221111111111111111111111111111", "positions_angstrom": [[5.461, 0.173, 13.469], [4.738, 5.376, 12.366], [9.264, 0.006, 10.719], [1.36, 10.262, 10.263], [10.477, 4.199, 10.616], [1.13, 3.071, 13.738], [4.453, 9.65, 6.823], [0.22, 10.112, 12.703], [8.537, 1.467, 6.374], [8.989, 6.27, 11.324], [3.346, 5.056, 11.562], [7.376, 3.233, 5.061], [0.946, 4.693, 7.063], [10.46, 2.109, 14.324], [5.858, 0.169, 10.727], [6.876, 3.673, 8.985], [5.668, 2.308, 6.586], [6.477, 0.515, 12.188], [1.287, 3.182, 10.551], [7.638, 4.477, 6.102], [7.734, 4.499, 10.072], [6.969, 2.108, 9.412], [7.037, 1.801, 5.846], [3.736, 7.984, 8.882], [1.441, 0.296, 11.785], [10.37, 10.26, 9.572], [4.227, 7.091, 6.475], [0.634, 2.072, 6.654], [2.06, 8.692, 6.956], [7.779, 10.092, 12.599], [2.851, 4.523, 15.068], [3.548, 5.828, 10.144], [6.88, 2.068, 12.349], [2.77, 3.625, 11.089], [2.174, 5.432, 12.653], [10.15, 5.696, 7.087], [8.236, 6.227, 12.79], [1.544, 3.213, 7.392], [5.978, 0.838, 9.233], [6.539, 0.26, 5.469], [0.088, 8.867, 8.789], [5.784, 6.479, 8.452], [7.687, 3.846, 7.6], [4.573, 2.698, 7.712], [5.269, 6.945, 12.479], [4.66, 6.899, 9.6], [0.469, 8.68, 7.207], [9.09, 5.178, 5.962], [5.336, 7.502, 10.938], [5.279, 3.87, 8.627], [4.226, 7.784, 13.422], [10.352, 9.984, 6.431], [1.058, 1.856, 11.464], [9.244, 0.196, 12.324], [9.738, 0.863, 8.561], [1.715, 4.572, 13.968], [5.798, 6.813, 6.844], [9.232, 5.18, 10.111], [4.536, 1.378, 8.668], [9.944, 0.983, 6.961], [3.575, 8.362, 7.293], [6.815, 6.998, 12.944], [6.461, 5.6, 6.015], [1.026, 7.778, 14.473], [6.073, 9.755, 6.686], [5.531, 2.386, 14.71], [9.519, 5.755, 8.58], [6.605, 8.215, 6.534], [3.15, 3.108, 7.051], [6.627, 10.364, 8.102], [1.504, 2.949, 8.98], [10.481, 7.232, 6.69], [4.643, 1.428, 23.121], [5.275, 0.101, 15.915], [1.14, 8.149, 24.511], [1.138, 9.403, 22.928], [2.914, 0.364, 21.192], [6.389, 5.564, 23.411], [1.044, 6.013, 19.109], [1.143, 6.677, 23.123], [6.389, 4.19, 24.881], [8.136, 9.405, 22.928], [9.89, 5.566, 23.411], [4.642, 2.897, 24.513], [4.816, 3.958, 16.969], [9.725, 1.33, 19.867], [6.435, 1.41, 19.799], [9.181, 4.88, 18.45], [8.14, 6.68, 23.121], [1.071, 0.238, 19.326], [2.934, 5.25, 21.311], [1.143, 4.151, 22.931], [9.919, 6.727, 16.242], [6.212, 0.24, 21.372], [4.129, 9.947, 17.372], [1.336, 9.294, 20.845], [2.695, 8.871, 14.073], [2.892, 1.75, 24.938], [2.89, 4.19, 24.889], [6.25, 2.079, 17.842], [2.833, 4.462, 17.067], [9.885, 1.751, 24.938], [2.892, 7.001, 24.939], [6.347, 5.283, 21.22], [2.877, 3.81, 19.106], [4.629, 4.603, 20.429], [0.958, 3.817, 16.945], [6.39, 9.441, 24.886], [8.14, 1.433, 23.112], [4.64, 6.679, 23.119], [2.952, 8.235, 21.112], [9.888, 0.315, 23.412], [2.72, 1.743, 19.664], [6.389, 6.998, 24.938], [9.89, 7.001, 24.937], [4.646, 9.404, 22.926], [4.637, 4.152, 22.93], [2.89, 0.315, 23.411], [4.34, 6.342, 19.164], [0.873, 2.65, 20.238], [1.139, 1.428, 23.128], [4.681, 9.219, 20.876], [4.642, 8.149, 24.511], [8.157, 2.661, 20.095], [2.89, 9.442, 24.88], [8.14, 2.899, 24.507], [8.091, 4.973, 20.214], [4.941, 10.457, 19.161], [8.14, 4.157, 22.925], [6.395, 1.748, 24.936], [8.139, 8.149, 24.512], [9.888, 4.192, 24.882], [6.392, 0.312, 23.41], [8.082, 10.476, 19.523], [9.852, 5.214, 21.217], [1.192, 4.656, 20.556], [8.195, 8.859, 20.757], [6.332, 8.197, 20.803], [1.14, 2.9, 24.515], [9.369, 3.059, 15.102], [2.891, 5.562, 23.416], [9.885, 9.442, 24.883], [4.73, 2.544, 20.284], [9.943, 0.038, 21.362], [2.646, 9.632, 15.886], [4.921, 7.997, 17.266], [10.041, 7.074, 18.467], [2.82, 1.038, 17.759], [0.362, 5.377, 14.434], [10.386, 6.797, 14.812], [9.888, 1.586, 17.822], [2.679, 10.29, 12.675], [7.497, 2.958, 14.052], [8.284, 6.974, 19.61], [5.919, 0.904, 14.812], [9.572, 3.459, 17.118], [2.942, 6.448, 17.095], [0.479, 0.951, 15.296], [6.385, 4.379, 18.826], [9.216, 7.096, 13.828], [3.819, 7.265, 18.072], [3.003, 8.512, 18.556], [9.38, 1.663, 13.12], [7.437, 0.951, 14.939], [7.341, 3.835, 16.479], [0.054, 8.917, 17.523], [10.232, 8.256, 20.23], [6.199, 3.579, 17.492], [0.889, 0.082, 17.126], [7.994, 4.724, 13.291]]}, "structure_after_r2SCAN": {"cell_angstrom": [10.5, 10.5, 30.0], "elements": "O O O O O O O O O O Si O O Si O Si O Si Si Si O O Si O Si Si O O O O O O O O O Si Si Si Si O O O O Si Si Si Si O O O O O O Si O Si Si Si O Si Si O O O Si O O O O O O O O O Hf O O Hf O O O O Hf Hf O Hf Hf O O O O O O O Hf Hf Hf O O O Hf O O O O Hf O O O O O Hf Hf O O O O Hf O O O Hf Hf O O Hf Hf O O O Hf O Hf O O Hf Hf O Hf O Hf O O O O O Zr O O P O O Zr O P Zr O O O O P O O O O O O P Zr O", "tags": "11111101011001100110110011000111111010000000110010101101010001010100000021221212222211112112111112211221111222121222221121212211222221111121221111111111111111111111111111", "positions_angstrom": [[5.433, 0.383, 13.417], [4.709, 5.46, 12.364], [9.236, -0.004, 10.71], [1.333, 10.271, 10.276], [10.468, 4.242, 10.615], [1.07, 3.333, 13.595], [4.453, 9.65, 6.823], [0.18, 10.217, 12.709], [8.537, 1.467, 6.374], [8.983, 6.393, 11.225], [3.33, 5.132, 11.535], [7.376, 3.233, 5.061], [0.946, 4.693, 7.063], [10.42, 2.354, 14.186], [5.857, 0.192, 10.723], [6.876, 3.673, 8.985], [5.668, 2.308, 6.586], [6.472, 0.653, 12.151], [1.278, 3.228, 10.55], [7.638, 4.477, 6.102], [7.734, 4.508, 10.068], [6.979, 2.104, 9.383], [7.037, 1.801, 5.846], [3.736, 7.984, 8.882], [1.415, 0.34, 11.785], [10.354, 10.255, 9.575], [4.227, 7.091, 6.475], [0.634, 2.072, 6.654], [2.06, 8.692, 6.956], [7.759, 10.242, 12.616], [2.782, 4.837, 14.964], [3.585, 5.799, 10.082], [6.864, 2.214, 12.231], [2.741, 3.684, 11.129], [2.126, 5.64, 12.522], [10.15, 5.696, 7.087], [8.244, 6.425, 12.694], [1.544, 3.213, 7.392], [5.978, 0.838, 9.233], [6.539, 0.26, 5.469], [0.088, 8.867, 8.789], [5.784, 6.479, 8.452], [7.687, 3.846, 7.6], [4.573, 2.698, 7.712], [5.25, 7.029, 12.466], [4.667, 6.906, 9.586], [0.469, 8.68, 7.207], [9.09, 5.178, 5.962], [5.302, 7.548, 10.915], [5.279, 3.87, 8.627], [4.249, 7.891, 13.417], [10.352, 9.984, 6.431], [1.05, 1.893, 11.443], [9.225, 0.315, 12.298], [9.738, 0.863, 8.561], [1.651, 4.822, 13.862], [5.798, 6.813, 6.844], [9.221, 5.212, 10.106], [4.536, 1.378, 8.668], [9.944, 0.983, 6.961], [3.575, 8.362, 7.293], [6.805, 7.137, 12.882], [6.461, 5.6, 6.015], [1.027, 7.981, 14.375], [6.073, 9.755, 6.686], [5.507, 2.643, 14.561], [9.519, 5.755, 8.58], [6.605, 8.215, 6.534], [3.15, 3.108, 7.051], [6.627, 10.364, 8.102], [1.504, 2.949, 8.98], [10.481, 7.232, 6.69], [4.623, 1.929, 22.939], [5.276, 0.404, 15.838], [1.121, 8.65, 24.328], [1.118, 9.904, 22.745], [2.877, 0.823, 21.016], [6.37, 6.066, 23.228], [1.058, 6.388, 18.877], [1.123, 7.179, 22.94], [6.369, 4.691, 24.698], [8.117, 9.906, 22.745], [9.87, 6.067, 23.228], [4.623, 3.398, 24.33], [4.75, 4.358, 16.794], [9.688, 1.755, 19.671], [6.408, 1.873, 19.619], [9.155, 5.279, 18.31], [8.12, 7.182, 22.938], [1.026, 0.645, 19.15], [2.902, 5.698, 21.123], [1.124, 4.653, 22.748], [9.872, 7.005, 16.111], [6.19, 0.731, 21.196], [4.091, 10.352, 17.275], [1.312, 9.735, 20.69], [2.733, 9.0, 14.089], [2.872, 2.251, 24.756], [2.87, 4.692, 24.706], [6.175, 2.468, 17.642], [2.777, 4.937, 16.968], [9.866, 2.252, 24.755], [2.872, 7.502, 24.756], [6.311, 5.74, 21.032], [2.832, 4.212, 18.952], [4.598, 5.025, 20.273], [0.927, 4.209, 16.816], [6.37, 9.942, 24.704], [8.121, 1.934, 22.93], [4.621, 7.181, 22.937], [2.941, 8.698, 20.938], [9.868, 0.816, 23.229], [2.675, 2.167, 19.483], [6.369, 7.5, 24.755], [9.87, 7.502, 24.754], [4.627, 9.905, 22.743], [4.618, 4.654, 22.747], [2.87, 0.816, 23.228], [4.248, 6.668, 18.902], [0.831, 3.068, 20.073], [1.12, 1.929, 22.945], [4.671, 9.685, 20.727], [4.622, 8.65, 24.328], [8.139, 3.099, 19.913], [2.871, 9.943, 24.697], [8.121, 3.4, 24.324], [8.065, 5.39, 20.065], [4.916, 10.902, 19.02], [8.121, 4.658, 22.742], [6.375, 2.249, 24.753], [8.12, 8.651, 24.329], [9.869, 4.694, 24.7], [6.373, 0.814, 23.228], [8.049, 10.915, 19.348], [9.846, 5.684, 21.029], [1.167, 5.072, 20.385], [8.192, 9.312, 20.59], [6.322, 8.673, 20.643], [1.121, 3.402, 24.332], [9.325, 3.281, 14.968], [2.872, 6.064, 23.233], [9.866, 9.943, 24.7], [4.692, 2.978, 20.116], [9.908, 0.48, 21.176], [2.62, 9.941, 15.797], [4.932, 8.411, 17.141], [10.008, 7.456, 18.329], [2.78, 1.427, 17.598], [0.285, 5.614, 14.31], [10.35, 7.044, 14.691], [9.87, 1.995, 17.633], [2.668, 10.346, 12.65], [7.473, 3.179, 13.914], [8.255, 7.397, 19.463], [5.904, 1.171, 14.718], [9.538, 3.874, 16.956], [2.928, 6.932, 16.8], [0.477, 1.206, 15.129], [6.343, 4.759, 18.644], [9.204, 7.361, 13.687], [3.787, 7.674, 17.861], [2.97, 8.9, 18.388], [9.361, 1.831, 12.997], [7.418, 1.219, 14.852], [7.282, 4.22, 16.293], [0.014, 9.268, 17.374], [10.228, 8.659, 20.09], [6.135, 3.974, 17.305], [0.858, 0.429, 16.982], [8.042, 4.923, 13.19]]}, "run_times": ["melt and quench of 2 cells with the learned potential PET-MAD, 64 runs (170 atoms): 2,089 to 5,265 s each on 4 vCPUs (AMD EPYC, Intel Xeon).", "r²SCAN relaxation, 128 runs (170 atoms): 126 to 1,198 s each on 16 vCPUs (AMD EPYC, Intel Xeon).", "HSE06 single point, 4 runs (170 atoms): 763 to 935 s each on 16 vCPUs (Intel Xeon)."]}